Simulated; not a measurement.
{"formula": "CsZnCrTe3", "space_group": "P2_1/m", "property": "refractive index and optical absorption", "method": {"name": "r²SCAN+rVV10 by independent particles, moved to HSE06's gap, without excitons, local fields, phonons or spin–orbit coupling", "program": "dft", "known_error": "We have no test on magnets, and in our tests on 54 other crystals with direct gaps over 1.2 eV, it missed the refractive index measured below the gap by 3% on average."}, "notes": ["In a magnet one shift for all transitions is crude, and those within an ion's own shell, which colour many such crystals, are missing. If p, d or f levels of Te form a band edge, spin–orbit coupling mixes them, which can brighten a weak or forbidden transition, though not one that parity forbids, and can shrink the spread between polarisations.", "Spin–orbit coupling, which is left out, narrows the band gap by an estimated 0.20 eV, and may move the onsets by as much.", "HSE06 can open a false gap in a magnetic chalcogenide, pnictide or intermetallic compound of V, Cr, Fe, Co or Ni that is really a metal, or make a real gap far too wide: in one of our tests three times the measured one.", "The onsets share the error of HSE06's gap. In our tests on 44 magnetic insulators of 3d metals, HSE06 missed the measured gap, mostly an edge of absorption, by 0.7 eV on average, and was usually too wide.", "Coordinates of k are in the reciprocal axes of the conventional cell.", "The remaining notes are on the crystal's structure and ground state.", "Without a U, the gap in r²SCAN+rVV10 of a compound with moments on an open d shell can be several times too narrow.", "With spin–orbit coupling a gap in r²SCAN+rVV10 is usually too narrow, so it needn't be nearer the real one than the gap without.", "r²SCAN+rVV10 can choose the wrong magnetic order, or give one to a crystal that really has none."], "caution": "The crystal's structure or ground state is in some doubt; see the notes after the results.", "structure": {"cell": {"a": 9.599, "b": 4.176, "c": 10.629, "beta": 113.46}, "sites": [["Cs", "2e", 0.2263, 0.25, 0.2543], ["Zn", "2e", 0.0764, 0.25, 0.6056], ["Cr", "2e", 0.6694, 0.25, 0.1401], ["Te", "2e", 0.1348, 0.25, 0.8647], ["Te", "2e", 0.5208, 0.25, 0.8631], ["Te", "2e", 0.7742, 0.25, 0.4384]], "relaxed_in": "r²SCAN+rVV10", "starting_structure": "a calculated one from the Alexandria database"}, "values": {"refractive_index_at_long_wavelengths": 2.87, "electronic_permittivity": 8.24, "refractive_index_at_589_nm": 3.0, "refractive_index_at_589_nm_by_polarisation": {"along b": 2.66, "at 14° from c": 2.98, "at 38° from a": 3.34}, "birefringence_at_long_wavelengths": 0.382, "birefringence_at_589_nm": 0.685, "abbe_number": null, "onset_of_direct_absorption_at_1_per_μm_eV": 1.13, "onset_above_band_gap_eV": 0.3, "onset_of_direct_absorption_at_10_per_μm_eV": 1.67, "direct_absorption_at_589_nm_per_μm": 18, "efficiency_of_an_ideal_solar_cell_0.5_μm_thick_by_direct_absorption_percent": 20.4}, "ground_state": {"method": "r²SCAN+rVV10", "program": "dft", "energy_above_hull_meV_per_atom": 29, "magnetic_order": "ferromagnetic", "kind_of_order_is_decided_in_this_method": false}, "notes_on_the_results": {"notes": ["Every transition is moved up by 0.27 eV, which makes the least direct gap 1.03 eV, as in HSE06. The band gap in HSE06 is 0.83 eV, and without phonons nothing is absorbed between the two.", "The transition across r²SCAN+rVV10's least direct gap, at the zone-boundary point k = (0, 0, 0.5), is weak: its Kane energy 2|p|²/m is 0.47 eV, as a mean over polarisations. The first transition at that point whose mean Kane energy is 1 eV or more lies 0.71 eV higher.", "Some polarisation reaches 1 per μm at 1.08 eV, and at 1.51 eV all of them do, a spread of 0.43 eV. The first polarisation lies perpendicular to the bc plane and the last at 17° from a, 41° apart.", "Up to 8 eV, the mean ε₂, smoothed by 0.1 eV, has peaks of 5.2 at 2.0 eV and 9.4 at 5.0 eV.", "Light of 589 nm lies above the direct gap, so the index there is the real part of a complex one, which we haven't tested and which can change fast with the wavelength. The mean index doesn't rise from 656 nm to 486, where it is 3.25 and 3.04, so it has no Abbe number.", "Sunlight (AM1.5G) offers 53.0 mA/cm² above the band gap of 0.83 eV, of which a film 500 nm thick on a mirror, with no reflection at its front, absorbs 41.4 by direct transitions. With only the radiative loss of a perfect absorber with that gap, a film's efficiency would be 20.4%.", "The remaining notes are on the crystal's structure and ground state.", "The magnetic order is undecided, since the lowest states are too close to rank with confidence.", "The gap depends on the order: in r²SCAN+rVV10 and on the same k-points, another state, with opposed spins and no net moment, has a gap that is 0.10 eV wider."]}, "run_times": {"this_property": ["HSE06 single point with band energies, 2 runs (12 atoms, 30 k-points, bands at 7 k-points, spin-polarised): 45 to 82 s each on 16 vCPUs.", "PBEsol+U single point, 6 runs (12 atoms, 12 k-points, spin-polarised): 10 to 20 s each on 4 vCPUs (Intel Xeon), summing to 87 s.", "PBEsol+U search for the lowest filling of the orbitals (12 atoms, 12 k-points, spin-polarised, light settings): 15 s on 4 vCPUs (Intel Xeon).", "r²SCAN+rVV10 single point with independent-particle optics (12 atoms, 120 k-points, 60-point k-mesh for the optics, 164 bands, k·p interpolation between the k-points, spin-polarised): 1.8 min on 16 vCPUs (Intel Xeon).", "r²SCAN+rVV10 single point with independent-particle optics (12 atoms, 120 k-points, 1 k-point for the optics, 30 empty bands, spin-polarised): 87 s on 16 vCPUs (Intel Xeon).", "Together these used 93 vCPU-minutes."]}}